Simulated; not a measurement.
{"formula": "Zr8Rh3Ag", "space_group": "P4/mmm", "property": "optical response and colour of a metal", "method": {"name": "r²SCAN", "program": "dft", "known_error": "In our tests on 21 metals, its reflectance near 633 nm missed the measured one by 4 percentage points in the median, but by 19 to 28 in copper, TiN and AuAl₂, and in an earlier test by 38 in VN."}, "notes": ["The spectrum is that of independent particles, without local fields or spin–orbit coupling. The free electrons' damping isn't calculated, but taken as 0.1 eV. The transitions between bands are smeared by 0.1 eV, and their lifetimes, which would smooth peaks and dips, are left out.", "A reflectance is a flat surface's at normal incidence, and the colour is that of its mirror reflection in daylight. They and ε are means over polarisations. The film is free-standing and has that mean ε, and the sunlight is AM1.5G. The sphere is far smaller than the wavelength, and a value for a range is a mean over photon energy.", "The lowest plasmon is taken as the first energy at which ε₁ rises through zero with an ε₂ under 2, or under 5 if that zero is sharp. The strongest peak of energy loss can lie far higher. Over 8 eV ε₁ often grazes zero, so the plasmon can be many eV wide, and another zero could have counted. Its energy hasn't been tested against measurement."], "values": {"unscreened_plasma_energy_of_free_electrons_eV": 3.43, "least_unscreened_plasma_energy_over_polarisations_eV": 2.14, "polarisation_of_plasmon_and_onset": "across c", "lowest_plasmon_eV": 12.73, "interband_onset_eV": null, "reflectance_percent": {"450 nm": 56, "550 nm": 59, "633 nm": 58, "650 nm": 58}, "permittivity_at_633_nm": {"ε1": 0.48, "ε2": 27}, "interband_ε2": {"0.5 eV": 82, "0.75 eV": 57, "1 eV": 34, "1.25 eV": 28, "1.5 eV": 30, "2 eV": 27, "3 eV": 15, "5 eV": 9.9}, "colour_CIELAB": {"L*": 81, "a*": -1, "b*": 2, "C*": 3}, "sunlight_absorbed_by_an_opaque_piece_percent": 39, "daylight_through_a_10_nm_film_percent": 17, "width_of_hyperbolic_range_eV": 0.0, "absorption_of_a_small_sphere_in_water_um2_per_um3": {"400 to 700 nm": 13, "700 to 1350 nm": 4.5}, "mean_interband_ε2_from_800_to_2500_nm": 44}, "structure": {"cell": {"a": 3.297, "c": 21.868}, "sites": [["Zr", "2g", 0, 0, 0.1677], ["Zr", "2g", 0, 0, 0.3174], ["Zr", "2h", 0.5, 0.5, 0.0748], ["Zr", "2h", 0.5, 0.5, 0.412], ["Rh", "1a", 0, 0, 0], ["Rh", "2h", 0.5, 0.5, 0.2424], ["Ag", "1b", 0, 0, 0.5]], "relaxed_in": "r²SCAN", "starting_structure": "a calculated one, made by putting other elements into a structure from the Materials Project or the Crystallography Open Database and relaxing it with the learned potential PET-OMat"}, "ground_state": {"method": "r²SCAN", "program": "dft", "energy_above_hull_meV_per_atom": 0, "magnetic_order": "none"}, "notes_on_the_results": {"notes": ["The free electrons' plasma energy is 3.43 eV (3.9 across c and 2.1 along c). The plasmon is given for light polarised across c, where the crystal conducts best. That polarisation's ε₁ first rises through zero at 1.19 eV, but with an ε₂ of 28 that is too damped to count as a plasmon. The lowest zero that is sharp, or has little loss, is the plasmon at 12.73 eV.", "Up to 8 eV, the mean ε₂ of the transitions between bands has a local peak of 14 at 4.1 eV. For light polarised across c, the ε₂ of the transitions between bands is already over 1 at 0.3 eV, the lowest energy that is looked at, so no onset is given. A clear window, in which it stays under 1 just above the plasmon, is looked for only where the plasmon lies under 5 eV.", "At 633 nm, by axis, ε is −0.40 + 26i across c and 2.2 + 28i along c.", "The absorption of a small sphere of it in water has no strong, clear peak between 0.5 and 5 eV, but rises to 54 μm² per μm³ by 5 eV. The sphere's plasmon needs ε₁ near −3.5 and a small ε₂.", "From 3.38 eV to 4.31 eV, ε₁ is negative for one polarisation and positive for another, and that is the widest of several such stretches. But to count as hyperbolic it has to be larger in size than ε₂ in both, and no such range is 0.05 eV wide. Within that stretch it comes nearest at 3.61 eV, where ε is −2.2 + 11i across c and 1.9 + 10i along c."]}, "run_times": {"this_property": ["r²SCAN single point with independent-particle optics (12 atoms, 242 k-points, 212 bands, k·p interpolation between the k-points): 3.2 min on 4 vCPUs (AMD EPYC)."]}}